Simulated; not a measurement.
{"formula": "LiClO4·3H2O", "space_group": "P6_3mc", "property": "spin–orbit splittings at the band edges", "method": {"name": "r²SCAN with spin–orbit coupling", "program": "dft", "known_error": "In our tests on 11 semiconductors with no atom heavier than tellurium, r²SCAN's split-off energies were typically 5% under the measured ones (in Carrier and Wei, arXiv:cond-mat/0403409), while its gaps are usually too narrow, and its spin splittings have had only one test against measurement (Sakano et al., arXiv:1205.3005)."}, "notes": ["The bands, and so the gap, were made self-consistent with spin–orbit coupling, with no atom moved.", "The remaining notes are on the crystal's structure and ground state.", "The gap in r²SCAN+rVV10 is typically 20 to 30% too narrow, by our tests."], "structure": {"cell": {"a": 7.566, "c": 5.254}, "sites": [["Li", "2a", 0, 0, 0], ["H", "12d", 0.0653, 0.3345, 0.2561], ["Cl", "2b", "1/3", "2/3", 0.7268], ["O", "2b", "1/3", "2/3", 0.4525], ["O", "6c", 0.1227, 0.8773, 0.2499], ["O", "6c", 0.4375, 0.5625, 0.8218]], "relaxed_in": "r²SCAN+rVV10", "starting_structure": "a measured one from the Crystallography Open Database"}, "values": {"r²SCAN_gap_without_the_coupling_eV": 6.42, "r²SCAN_gap_with_the_coupling_eV": 6.42, "valence_top_at": "K", "conduction_bottom_at": "Γ", "valence_spin_splitting_meV": 0, "conduction_spin_splitting_meV": 0, "conduction_spin_splitting_coefficient_α_eV_Å": "under 0.05"}, "ground_state": {"method": "r²SCAN+rVV10", "program": "dft", "energy_above_hull_meV_per_atom": 10, "magnetic_order": "none"}, "notes_on_the_results": {"notes": ["Without the coupling, neither edge is a threefold level that lies clear of the other bands, so no split-off energy is given.", "Spins at the valence edge: the band's two branches lie within 1 meV of each other. The edge is a valley away from the k-points at which time reversal makes them meet, so it has no linear coefficient.", "Spins at the conduction edge: the band's two branches lie within 1 meV of each other. Near Γ they have no splitting that is linear in k, or one with a coefficient under 0.05 eV Å.", "The remaining notes are on the crystal's structure and ground state.", "Its volume ends 7% smaller than in the measured structure from which it began. The calculation leaves out thermal and zero-point expansion."]}, "run_times": {"this_property": ["r²SCAN single point, 2 runs (30 atoms): 9 s (45 k-points) and 20 s (175 k-points) on 4 vCPUs (AMD EPYC).", "r²SCAN single point with band energies (30 atoms, 45 k-points, bands at 36 k-points): 7 s on 16 vCPUs (AMD EPYC).", "r²SCAN single point with band energies (30 atoms, 45 k-points, bands at 6 k-points): 7 s on 4 vCPUs (AMD EPYC).", "r²SCAN+SOC single point with band energies (30 atoms, 45 k-points, with a search for the band edges over many further k-points): 45 s on 16 vCPUs (AMD EPYC).", "Together these used 16 vCPU-minutes."]}}